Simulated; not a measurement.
{"formula": "Ni2RuIr2", "space_group": "Immm", "property": "electric field gradients and quadrupole couplings", "method": {"name": "r²SCAN", "program": "our DFT code", "known_error": "These runs use our DFT code's usual PAW data, as the ground state did."}, "notes": ["The gradients are for atoms at rest. Vzz is the tensor's principal value of largest size. A coupling is the size of eQVzz/h, for the isotope's tabulated quadrupole moment Q (Stone, IAEA, INDC(NDS)-0833, 2021).", "Spin–orbit coupling is left out, which can move the gradients at and beside Ir. In our tests it moved some heavy elements' by next to nothing, and Bi's in Bi₂Se₃ by over half.", "The gradients are those of the magnetic state, whose order, uneven filling of the orbitals or slight distortion can give a site a gradient or an asymmetry that the structure's symmetry forbids. Where it makes a site's atoms differ, the largest is given. An NQR line leaves out the hyperfine field of that order, which would split it.", "The remaining notes are on the crystal's structure and ground state.", "r²SCAN can give a metal moments that are too large, or that the real one lacks, and can choose the wrong order."], "caution": "Some of these results are doubtful; see the notes after them.", "values": {"sites": {"Ni": {"Vzz_1e21_V_per_m2": 2.1, "asymmetry": 0.33, "isotope": "61Ni", "quadrupole_coupling_size_MHz": 8.22, "highest_NQR_line_MHz": 4.18}, "Ru": {"Vzz_1e21_V_per_m2": 2.52, "asymmetry": 0.11, "isotope": "101Ru", "quadrupole_coupling_size_MHz": 28.0, "highest_NQR_line_MHz": 8.38}, "Ir": {"Vzz_1e21_V_per_m2": -6.27, "asymmetry": 0.91, "Vzz_axis": "along a (towards a neighbouring Ir)", "isotope": "191Ir", "quadrupole_coupling_size_MHz": 124, "highest_NQR_line_MHz": 69.9}}}, "structure": {"cell": {"a": 2.664, "b": 3.703, "c": 12.927}, "sites": [["Ni", "4i", 0, 0, 0.2028], ["Ru", "2a", 0, 0, 0], ["Ir", "4i", 0, 0, 0.3955]], "relaxed_in": "r²SCAN", "starting_structure": "a calculated one from the Alexandria database"}, "ground_state": {"method": "r²SCAN", "program": "our DFT code", "energy_above_hull_meV_per_atom": 59, "magnetic_order": "ferromagnetic"}, "notes_on_the_results": {"notes": ["By Löwdin's projections in our DFT code, Ir's d orbitals hold 7.91 electrons, and dxy + dx²−y² − (dxz + dyz)/2 − dz² is +0.04, with z along the axis of Vzz. These counts move charge from anions to cations, so they compare only between sites with like neighbours, and to about 0.03 electron. A positive imbalance makes Vzz more positive, but uneven p orbitals, which aren't counted, often outweigh it.", "The gradient at Ir is less sure than the known error says.", "The gradient at Ni is less sure than the known error says. In our repeats of gradients over 0.3 × 10²¹ V/m² that passed our other checks, our DFT code's and VASP's sizes differed by over a quarter at 17 of 48 sites of Ni, against 4% of the sites of most other elements.", "At Ni and Ru, a coarser mesh of k-points may change the gradient by up to a quarter, or by 0.04 × 10²¹ V/m² where it is small.", "Where the asymmetry is near 1, Vzz's sign and axis say little."]}, "run_times": {"this_property": ["Our DFT code, r²SCAN single point with electric field gradients (5 atoms, 7,500 k-points, spin-polarised): 51 s on 16 vCPUs (Intel Xeon).", "Our DFT code, r²SCAN single point with electric field gradients on a coarser k-mesh as a check (5 atoms, 3,125 k-points, spin-polarised): 4.1 min on 4 vCPUs (Intel Xeon).", "Our DFT code, r²SCAN single point (5 atoms, 1,600 k-points, spin-polarised): 1.8 min on 4 vCPUs (Intel Xeon).", "Together these used 37 vCPU-minutes."]}}